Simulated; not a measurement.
{"formula": "TmRh2Ge2", "space_group": "I4/mmm", "property": "relaxed structure and formation energy", "method": {"name": "r²SCAN", "program": "our DFT code", "known_error": "On compounds of trivalent lanthanides with 4f in the core in our tests, it missed measured volumes by 1.5% and five formation enthalpies by 0.1 eV per atom on average. Its competing phases and elements may have used one too. Put on one zero, their energies agreed within 0.13 meV per atom in nine of ten, but about one magnetic run in fifty ended in another state."}, "notes": ["A learned potential took the relaxation's first steps, and DFT finished it. No distortion of lower symmetry was looked for, except any that an order of spins or orbitals brings, so the crystal may be unstable against one.", "The hull is built from a list of measured and predicted phases of these elements, in the same method. Most of those were relaxed by a learned potential and then loosely by DFT, which in a few left the potential's cell as it was.", "The states at the Fermi level are averaged over about 0.1 eV.", "The formation energy is relative to hcp Tm (taken without spin, though weak 5d moments would lower it by about 25 meV per atom), fcc Rh and diamond Ge.", "Our list of phases has no other structure of this formula, so none was compared.", "Tm is calculated as trivalent, with its 4f electrons held in the core, so their moment and levels are left out. Its PAW file is pslibrary's, regenerated with an added f projector that was set by agreement with VASP.", "Holding 4f in the core leaves false steps in formation energy from one lanthanide to the next. The energy above the hull mostly cancels these steps. A frozen 4f shell overstates the lanthanides' contraction. In our r²SCAN tests against measured cells, insulators' volumes were typically 2% too large with Pr or Nd and 1 to 2% too small with Dy to Tm, against 0.5% too large with Y, La or Lu."], "structure": {"cell": {"a": 4.087, "c": 10.222}, "sites": [["Tm", "2a", 0, 0, 0], ["Rh", "4d", 0, 0.5, 0.25], ["Ge", "4e", 0, 0, 0.3792]], "relaxed_in": "r²SCAN", "before_relaxation": {"source": "a calculated one from the Materials Project", "space_group": "I4/mmm", "cell": {"a": 4.088, "c": 10.23}, "sites": [["Tm", "2a", 0, 0, 0], ["Rh", "4d", 0, 0.5, 0.25], ["Ge", "4e", 0, 0, 0.3793]]}}, "values": {"formation_energy_eV_per_atom": -0.931, "energy_above_hull_meV_per_atom": 9, "band_gap_eV": 0.0, "states_at_fermi_level_per_eV_per_atom": 0.46, "unenhanced_sommerfeld_coefficient_mJ_per_K2_per_mol_of_atoms": 1.09, "density_g_per_cm3": 10.11, "volume_Å3_per_atom": 17.07, "magnetic_order_without_4f_moments": "none", "dimensions_of_bonding": 3, "is_polar": false, "nearest_neighbours_Å": {"Rh–Ge": 2.43, "Tm–Ge": 3.14}, "neighbours": {"Tm": "8 Ge at 3.14 Å and 8 Rh at 3.27 Å", "Rh": "4 Ge at 2.43 Å, 4 Rh at 2.89 Å and 4 Tm at 3.27 Å", "Ge": "4 Rh at 2.43 Å, 1 Ge at 2.47 Å and 4 Tm at 3.14 Å"}, "lowest_mixture_of_other_formulas": [{"formula": "Tm4Rh7Ge6", "space_group": "Im-3m", "share_of_atoms": 0.85, "formation_energy_eV_per_atom": -1.041, "structure_is_by_analogy": true}, {"formula": "RhGe", "space_group": "Pnma", "share_of_atoms": 0.1, "formation_energy_eV_per_atom": -0.558, "structure_is_from": "the Materials Project"}, {"formula": "Ge", "share_of_atoms": 0.05}], "energy_above_that_mixture_meV_per_atom": 9}, "notes_on_the_results": {"notes": ["The relaxed crystal is itself among the listed phases, one from the Materials Project, and the Materials Project or the COD lists a sample in its space group.", "No lower state came from starting with parallel spins."]}, "run_times": {"relaxation_and_ground_state": ["The learned potential PET-OMat, first guess at the structure, which DFT may not use (5 atoms): 11 s on 4 vCPUs (Intel Xeon).", "Our DFT code, r²SCAN single point, 5 runs (5 atoms): from 8 s (128 k-points, spin-polarised) to 11 s (400 k-points, spin-polarised, light settings) on 4 vCPUs (AMD EPYC), summing to 47 s.", "Our DFT code, r²SCAN relaxation (5 atoms, 512 k-points, 6 steps): 17 s on 4 vCPUs (AMD EPYC).", "Our DFT code, r²SCAN single point with band energies (5 atoms, 512 k-points, bands at 284 k-points): 18 s on 4 vCPUs (AMD EPYC).", "Together these used 6.2 vCPU-minutes."]}}